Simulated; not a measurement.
{"formula": "MnF5", "space_group": "Pnma", "property": "phonon spectrum", "method": {"name": "harmonic phonons by finite displacements in r²SCAN+U+rVV10", "program": "Our DFT code for the forces and phonopy 4.13 for the interpolation, with our own scripts for the force constants and sums", "known_error": "In our tests of r²SCAN, 11 of 136 crystals with a measured structure had an imaginary mode, and in 7 crystals whose lowest mode was at 20i to 73i cm⁻¹, VASP's lay within 9 cm⁻¹ of it."}, "notes": ["The force constants are from frozen waves at 8 distinct wavevectors, on a superlattice that is at least 10 Å across.", "The LO–TO splitting is from Born charges and ε∞ found by perturbation theory in our DFT code with PBEsol+U, on the crystal as relaxed in PBEsol+U, with a U of 3.9 eV on Mn, so the longitudinal modes and the highest frequency are less sure than the rest.", "The optical frequencies at Γ are without the shift of the longitudinal modes.", "The zone's boundary is listed only where a wave doubles the cell.", "The dispersion's lines are in the reciprocal axes of the conventional cell, and run from Γ up to the wave that doubles the primitive cell. A point with * is interpolated, which is least sure for the lowest branches, and can make a real mode imaginary. At ζ = 0 the longitudinal modes have their shift for that direction.", "A negative frequency is an imaginary one.", "Wavevectors q are in the reciprocal axes of the conventional cell.", "The remaining notes are on the crystal's structure and ground state.", "In our tests on five chlorides and bromides, the gap in r²SCAN with a U was up to 1.5 eV too narrow. We have tested no fluoride, whose gap may be several eV too narrow.", "r²SCAN+U+rVV10 can choose the wrong magnetic order, or give one to a crystal that really has none."], "caution": "Some of these results are doubtful; see the notes after them.", "values": {"has_imaginary_modes": true, "most_imaginary_frequency_cm-1": -53, "most_imaginary_at": "Γ", "highest_frequency_cm-1": 775, "optical_frequencies_at_gamma_cm-1": [-53, -44, -6, 26, 30, 42, 45, 62, 82, 98, 101, 109, 110, 114, 128, 131, 148, 158, 160, 189, 203, 209, 211, 215, 223, 226, 228, 258, 258, 265, 277, 277, 291, 292, 294, 296, 298, 310, 313, 330, 334, 348, 350, 360, 360, 362, 364, 364, 365, 457, 459, 485, 505, 610, 616, 630, 643, 678, 696, 702, 718, 722, 724, 730, 735, 735, 751, 763, 773], "highest_longitudinal_frequency_at_gamma_cm-1": 775, "frequencies_at_zone_boundary_cm-1": {"q = (0, 0, 1/2)": [-48, -48, 21, 21, 24, 24, 26, 26, 56, 56, 76, 76, 101, 101, 107, 107, 122, 122, 142, 142, 158, 158, 200, 200, 211, 211, 224, 224, 226, 226, 251, 251, 272, 272, 279, 279, 292, 292, 295, 295, 315, 315, 341, 341, 351, 351, 361, 361, 364, 364, 364, 364, 458, 458, 516, 516, 613, 613, 641, 641, 690, 690, 710, 710, 719, 719, 743, 743, 750, 750, 775, 775], "q = (1/2, 0, 0)": [-47, -47, 40, 40, 46, 46, 52, 52, 56, 56, 63, 63, 107, 107, 110, 110, 151, 151, 155, 155, 161, 161, 177, 177, 224, 224, 228, 228, 239, 239, 252, 252, 258, 258, 262, 262, 291, 291, 296, 296, 327, 327, 332, 332, 360, 360, 362, 362, 363, 363, 364, 364, 482, 482, 485, 485, 622, 622, 624, 624, 719, 719, 726, 726, 734, 734, 736, 736, 750, 750, 754, 754], "q = (1/2, 0, 1/2)": [-34, -34, 24, 24, 49, 49, 56, 56, 62, 62, 62, 62, 106, 106, 110, 110, 151, 151, 155, 155, 166, 166, 168, 168, 222, 222, 229, 229, 241, 241, 244, 244, 257, 257, 258, 258, 291, 291, 295, 295, 330, 330, 330, 330, 362, 362, 363, 363, 364, 364, 365, 365, 482, 482, 483, 483, 622, 622, 624, 624, 711, 711, 711, 711, 729, 729, 731, 731, 762, 762, 763, 763], "q = (0, 1/2, 1/2)": [-33, -33, -21, -21, 27, 27, 50, 50, 53, 53, 61, 61, 105, 105, 107, 107, 129, 129, 147, 147, 155, 155, 199, 199, 215, 215, 219, 219, 226, 226, 251, 251, 271, 271, 281, 281, 292, 292, 296, 296, 315, 315, 336, 336, 351, 351, 360, 360, 363, 363, 365, 365, 459, 459, 501, 501, 614, 614, 636, 636, 699, 699, 703, 703, 726, 726, 730, 730, 758, 758, 768, 768], "q = (0, 1/2, 0)": [-31, -31, -27, -27, 19, 19, 29, 29, 52, 52, 57, 57, 105, 105, 108, 108, 133, 133, 148, 148, 152, 152, 196, 196, 212, 212, 218, 218, 227, 227, 258, 258, 272, 272, 289, 289, 293, 293, 296, 296, 312, 312, 333, 333, 349, 349, 361, 361, 361, 361, 366, 366, 458, 458, 492, 492, 614, 614, 635, 635, 688, 688, 713, 713, 723, 723, 736, 736, 746, 746, 771, 771], "q = (1/2, 1/2, 0)": [4, 4, 4, 4, 41, 41, 41, 41, 58, 58, 58, 58, 110, 110, 110, 110, 155, 155, 155, 155, 166, 166, 166, 166, 224, 224, 224, 224, 244, 244, 244, 244, 258, 258, 258, 258, 294, 294, 294, 294, 329, 329, 329, 329, 362, 362, 362, 362, 363, 363, 363, 363, 485, 485, 485, 485, 623, 623, 623, 623, 708, 708, 708, 708, 744, 744, 744, 744, 750, 750, 750, 750], "q = (1/2, 1/2, 1/2)": [14, 14, 14, 14, 40, 40, 40, 40, 65, 65, 65, 65, 108, 108, 108, 108, 151, 151, 151, 151, 166, 166, 166, 166, 225, 225, 225, 225, 239, 239, 239, 239, 258, 258, 258, 258, 294, 294, 294, 294, 330, 330, 330, 330, 362, 362, 362, 362, 364, 364, 364, 364, 484, 484, 484, 484, 623, 623, 623, 623, 702, 702, 702, 702, 731, 731, 731, 731, 764, 764, 764, 764]}, "dispersion_cm-1": {"(ζ, 0, 0)": {"ζ = 0": [-53, -44, -6, 0, 0, 0, 26, 30, 42, 45, 62, 82, 98, 109, 109, 111, 128, 131, 148, 152, 158, 160, 203, 209, 211, 211, 215, 223, 226, 228, 258, 259, 265, 277, 277, 291, 292, 294, 296, 298, 313, 327, 330, 334, 348, 350, 360, 360, 362, 364, 364, 369, 459, 485, 499, 505, 611, 616, 630, 643, 696, 702, 718, 722, 724, 730, 735, 735, 745, 751, 763, 775], "ζ = 1/4*": [-50, -36, 6, 17, 17, 32, 42, 44, 50, 57, 65, 75, 101, 105, 107, 114, 136, 145, 149, 156, 159, 162, 186, 200, 206, 216, 217, 227, 235, 248, 251, 257, 259, 265, 269, 281, 291, 292, 295, 296, 316, 328, 336, 336, 351, 354, 361, 362, 362, 363, 364, 369, 467, 484, 493, 497, 614, 618, 627, 636, 707, 710, 722, 725, 726, 729, 740, 744, 745, 746, 758, 767], "ζ = 1/2": [-47, -47, 40, 40, 46, 46, 52, 52, 56, 56, 63, 63, 107, 107, 110, 110, 151, 151, 155, 155, 161, 161, 177, 177, 224, 224, 228, 228, 239, 239, 252, 252, 258, 258, 262, 262, 291, 291, 296, 296, 327, 327, 332, 332, 360, 360, 362, 362, 363, 363, 364, 364, 482, 482, 485, 485, 622, 622, 624, 624, 719, 719, 726, 726, 734, 734, 736, 736, 750, 750, 754, 754]}, "(0, ζ, 0)": {"ζ = 0": [-53, -44, -6, 0, 0, 0, 27, 30, 42, 45, 62, 82, 98, 101, 109, 111, 114, 128, 131, 148, 158, 160, 189, 203, 209, 211, 215, 223, 226, 228, 258, 258, 265, 277, 277, 292, 294, 296, 296, 298, 310, 313, 330, 334, 348, 350, 360, 360, 362, 364, 365, 365, 457, 459, 485, 505, 610, 616, 630, 643, 678, 696, 702, 718, 722, 730, 735, 735, 751, 754, 763, 773], "ζ = 1/4*": [-48, -39, -18, 4, 15, 16, 31, 34, 39, 43, 59, 75, 101, 105, 108, 110, 122, 135, 137, 142, 157, 158, 190, 201, 210, 212, 215, 221, 226, 227, 258, 258, 267, 275, 281, 292, 294, 296, 296, 296, 311, 313, 331, 334, 348, 349, 360, 360, 361, 362, 365, 366, 458, 459, 486, 501, 612, 615, 631, 640, 681, 694, 705, 719, 721, 727, 735, 736, 748, 749, 766, 773], "ζ = 1/2": [-31, -31, -27, -27, 19, 19, 29, 29, 52, 52, 57, 57, 105, 105, 108, 108, 133, 133, 148, 148, 152, 152, 196, 196, 212, 212, 218, 218, 227, 227, 258, 258, 272, 272, 289, 289, 293, 293, 296, 296, 312, 312, 333, 333, 349, 349, 361, 361, 361, 361, 366, 366, 458, 458, 492, 492, 614, 614, 635, 635, 688, 688, 713, 713, 723, 723, 736, 736, 746, 746, 771, 771]}, "(0, 0, ζ)": {"ζ = 0": [-53, -44, -6, 0, 0, 0, 26, 30, 42, 45, 62, 82, 98, 101, 109, 111, 114, 131, 131, 148, 158, 160, 189, 203, 209, 215, 219, 223, 226, 228, 258, 258, 265, 277, 277, 291, 292, 294, 296, 298, 310, 313, 334, 347, 349, 350, 360, 360, 362, 364, 364, 365, 457, 459, 505, 523, 610, 616, 638, 643, 678, 696, 702, 718, 722, 724, 730, 735, 751, 763, 773, 775], "ζ = 1/4*": [-52, -45, 4, 14, 22, 28, 36, 37, 38, 39, 68, 81, 99, 102, 109, 110, 116, 128, 135, 146, 158, 159, 193, 203, 209, 213, 221, 224, 226, 227, 254, 254, 268, 275, 276, 290, 291, 292, 295, 296, 314, 314, 336, 346, 349, 350, 360, 361, 361, 364, 364, 365, 458, 459, 509, 521, 611, 615, 639, 643, 682, 698, 701, 718, 719, 721, 735, 740, 749, 760, 774, 775], "ζ = 1/2": [-48, -48, 21, 21, 24, 24, 26, 26, 56, 56, 76, 76, 101, 101, 107, 107, 122, 122, 142, 142, 158, 158, 200, 200, 211, 211, 224, 224, 226, 226, 251, 251, 272, 272, 279, 279, 292, 292, 295, 295, 315, 315, 341, 341, 351, 351, 361, 361, 364, 364, 364, 364, 458, 458, 516, 516, 613, 613, 641, 641, 690, 690, 710, 710, 719, 719, 743, 743, 750, 750, 775, 775]}}, "density_of_states": {"bin_width_cm-1": 40, "percent_of_modes": [5, 8, 6, 8, 3, 8, 9, 7, 7, 9, 0, 2, 3, 0, 0, 5, 0, 5, 9, 3], "percent_imaginary": 3.3}, "mean_frequency_cm-1": null, "zero_point_energy_meV_per_atom": null, "vibrational_entropy_J_per_K_mol_atoms": null, "isochoric_heat_capacity_J_per_K_mol_atoms": null}, "structure": {"cell": {"a": 5.25, "b": 7.877, "c": 7.502}, "sites": [["Mn", "4c", 0.264, 0.25, 0.0783], ["F", "4c", 0.0888, 0.25, 0.3047], ["F", "4c", 0.4257, 0.25, 0.8833], ["F", "4c", 0.4804, 0.25, 0.5305], ["F", "8d", 0.2273, 0.536, 0.6191]], "relaxed_in": "r²SCAN+U+rVV10 (U = 1.7 eV on Mn)", "starting_structure": "a guess, made by putting other elements into another crystal's structure, and relaxing or resizing it with learned potentials"}, "ground_state": {"method": "r²SCAN+U+rVV10", "program": "our DFT code", "energy_above_hull_meV_per_atom": 74, "magnetic_order": "ferromagnetic"}, "notes_on_the_results": {"notes": ["There are imaginary modes at 6 of the 8 wavevectors that were calculated. The lowest calculated mode is 53i cm⁻¹ at Γ. It has 99% of its kinetic energy on F. F moves furthest. So the crystal would distort at 0 K, unless zero-point motion prevents it. Heat can make such a structure stable, which harmonic phonons can't show.", "The sums over the modes don't count as values, since they need every mode to be real. With every imaginary mode, which is 3.3% of all, taken as a real one of the same size, the sums over the zone give a mean frequency of 330 cm⁻¹, a zero-point energy of 61.3 meV per atom, and at 298 K an entropy of 25.6 and a heat capacity of 19.5 J/(K·mol of atoms). The lowest gap in the spectrum runs from 82 to 98 cm⁻¹.", "The forces are those of its calculated ferromagnetic order at 0 K.", "The remaining notes are on the crystal's structure and ground state.", "Another structure of this formula, one built by analogy with a form of CrF₅, in space group Pbcm, lies 16 meV per atom below the crystal."]}, "run_times": {"this_property": ["Our DFT code, r²SCAN+U+rVV10 single point, 93 runs (spin-polarised): from 37 s (24 atoms, 192 k-points) to 7.8 min (48 atoms, 96 k-points) on 16 vCPUs, summing to 4.4 h.", "Our DFT code, PBEsol+U single point, 11 runs (24 atoms, spin-polarised): from 17 s to 35 s (both of those: 45 k-points) on 4 vCPUs (Intel Xeon), summing to 4.2 min.", "Our DFT code, PBEsol+U single point (24 atoms, 128 k-points, spin-polarised): 11 s on 16 vCPUs (AMD EPYC).", "Our DFT code, PBEsol+U search for the lowest filling of the orbitals, 2 runs (24 atoms, 12 k-points, spin-polarised, light settings): 22 s to 2.0 min each on 4 vCPUs (Intel Xeon).", "Our DFT code, PBEsol+U relaxation, 3 runs (24 atoms, spin-polarised): from 7 s (54 k-points, 2 steps) to 34 s (72 k-points, 16 steps) on 16 vCPUs (AMD EPYC), summing to 51 s.", "Our DFT code, PBEsol+U single point with band energies, 2 runs (24 atoms, 90 k-points, spin-polarised): 11 s (bands at 4 k-points) and 17 s (bands at 88 k-points) on 16 vCPUs (AMD EPYC).", "Our DFT code, PBEsol+U DFPT permittivity and Born charges with their ground state (24 atoms, 90 k-points, further k-points of its own for the field's response, spin-polarised): 86 s on 16 vCPUs (AMD EPYC).", "phonopy, phonon spectrum and thermal properties from given force constants (24 atoms): 6 s on 4 vCPUs (AMD EPYC).", "phonopy, phonon density of states from given force constants (24 atoms): 3 s on 4 vCPUs (AMD EPYC).", "phonopy, phonon dispersion from given force constants (24 atoms): 2 s on 4 vCPUs (AMD EPYC).", "Together these used 72 vCPU-hours."]}}